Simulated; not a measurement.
{"formula": "Nd10OSe14", "space_group": "I4_1/acd", "property": "relaxed structure and ground state", "method": {"name": "optB88-vdW", "program": "VASP 6.6.1", "in_general": "The crystal is relaxed with density functional theory in VASP, a plane-wave PAW code, using optB88-vdW, a nonlocal van der Waals functional, with spin. DFT starts from a learned potential's guess (PET-MAD or PET-OMat) where that lies near the starting structure, and from the starting structure too where the guess goes far. A few collinear magnetic orders are tried wherever a moment survives, and the relaxation keeps the starting symmetry unless such an order lowers it. All this is at 0 K, for perfectly ordered crystals, without zero-point energy, spin–orbit coupling or a Hubbard U. VASP gives the energies, forces and stresses, and our own optimiser moves the atoms and the cell, with the stress corrected for the finite cutoff.", "caveats": ["Holding 4f in the core can leave false steps in formation energy against La and Lu, which keep it in the valence. We haven't measured them in optB88-vdW. A frozen 4f shell overstates the lanthanides' contraction. In our r²SCAN tests against measured cells, insulators' volumes were typically 2% too large with Pr or Nd and 1 to 2% too small with Dy to Tm, against 0.5% too large with Y, La or Lu.", "Our PAW files hold the 4f electrons of Nd in the core, as those of a trivalent ion, so its 4f moments and levels are left out unless a method treats that shell by name."]}, "notes": ["Nd is calculated as trivalent, with its 4f electrons held in the core, so their moment and levels are left out.", "Holding 4f in the core can leave false steps in formation energy against La and Lu, which keep it in the valence. We haven't measured them in optB88-vdW. A frozen 4f shell overstates the lanthanides' contraction. In our r²SCAN tests against measured cells, insulators' volumes were typically 2% too large with Pr or Nd and 1 to 2% too small with Dy to Tm, against 0.5% too large with Y, La or Lu."], "structure": {"origin_choice": 2, "cell": {"a": 15.732, "c": 20.81}, "sites": [["Nd", "16f", 0.1332, 0.3832, 0.125], ["Nd", "32g", 0.0045, 0.1213, 0.8097], ["Nd", "32g", 0.1301, 0.0269, 0.0475], ["O", "8a", 0, 0.25, 0.375], ["Se", "16e", 0.3547, 0, 0.25], ["Se", "32g", 0.0222, 0.1186, 0.5024], ["Se", "32g", 0.0388, 0.0704, 0.1717], ["Se", "32g", 0.1566, 0.0709, 0.9072]], "relaxed_in": "optB88-vdW", "starting_structure": "a measured one from the Crystallography Open Database", "before_relaxation": {"space_group": "I4_1/acd", "origin_choice": 2, "cell": {"a": 15.598, "c": 20.629}, "sites": [["Nd", "16f", 0.1338, 0.3838, 0.125], ["Nd", "32g", 0.0046, 0.1208, 0.8093], ["Nd", "32g", 0.1296, 0.0269, 0.0474], ["O", "8a", 0, 0.25, 0.375], ["Se", "16e", 0.354, 0, 0.25], ["Se", "32g", 0.0225, 0.1188, 0.5024], ["Se", "32g", 0.0388, 0.0706, 0.1716], ["Se", "32g", 0.157, 0.0711, 0.9073]]}}, "values": {"volume_Å3_per_atom": 25.75, "density_g_per_cm3": 6.61, "formation_energy_eV_per_atom": -2.093, "band_gap_eV": 1.42, "least_direct_gap_eV": 1.45, "magnetic_order_without_4f_moments": "none"}, "measured": ["The calculation began from the structure of COD 1508489 (Weber et al., Crystals, 2012, doi:10.3390/cryst2031136)."], "notes_on_the_results": {"notes": ["Relaxed Nd₁₀OSe₁₄: space group I4_1/acd, 100 atoms in the primitive cell, 25.75 Å³ per atom, 6.61 g/cm³", "Neighbours: Nd1 has 8 Se at 2.97 to 3.19 Å. Nd2 has 1 O at 2.44 Å and 7 Se at 2.91 to 3.44 Å [1 more Se at 4.03 Å]. Nd3 has 8 Se (7 at 2.95 to 3.07 and 1 at 3.55 Å) and 1 Nd at 3.83 Å. O has 4 Nd at 2.44 Å. Se1 has 6 Nd (2 at 2.97, 2 at 3.18 and 2 at 3.19 Å). Se2 has 5 Nd at 2.91 to 3.44 Å. Se3 has 5 Nd at 2.97 to 3.12 Å. Se4 has 6 Nd at 3.00 to 3.55 Å.", "Formation energy: −2.093 eV per atom, from double hcp Nd (space group P6_3/mmc), O₂ molecules and trigonal Se (space group P3_121).", "Magnetism: no moments survive from a start with parallel spins. Nd's 4f moment is left out, since its 4f electrons are held in the core.", "Band gap (optB88-vdW): 1.42 eV, indirect, from Γ to a point near k = (0, 0, 0.33). At their nearest, the two edges' k-points lie 0.10 Å⁻¹ apart. The least direct gap is 1.45 eV, at Γ. Here k is in the reciprocal axes of the conventional cell."]}, "run_times": {"this_calculation": ["The learned potential PET-OMat, first guess at the structure, which DFT may not use (100 atoms): 11 s on 4 vCPUs (AMD EPYC).", "VASP, optB88-vdW single point, 2 runs (100 atoms): 31 min (4 k-points, spin-polarised, light settings) and 54 min (2×2×2 k-mesh) on 32 vCPUs.", "The learned potential PET-OMat, finite-difference Hessian to precondition DFT's relaxation (100 atoms): 18 s on 4 vCPUs (AMD EPYC).", "VASP, optB88-vdW relaxation (100 atoms, 4 k-points, 3 steps): 1.8 h on 32 vCPUs (Intel Xeon).", "VASP, optB88-vdW single point with band energies (100 atoms, 4 k-points, bands at 39 k-points): 2.9 h on 32 vCPUs (Intel Xeon).", "Together these used 196 vCPU-hours."]}}